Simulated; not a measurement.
{"series": "Ag on As's site in different crystals", "what_changes": "the host, in order of its band gap", "about": "These values are gathered from the members' own records, and the series may have further members that aren't given here. A pair of members is compared in the methods that have both. The methods disagree on it if two put it in opposite orders, each by more than any stated margin, and it's otherwise too close to tell if one is within that margin. Signs are counted likewise. A percentage is null where the mean size is within the margin. Agreement between methods doesn't show that they're right.", "quantities": [{"quantity": "the acceptor level, at which it turns negative, in eV above the valence-band top", "methods_and_checks": ["Each member is one guest atom in a supercell at one k-point, corrected for the cell's size, and usually by a larger cell in r²SCAN, which in narrow gaps has four. With VASP its structures were searched for in PBEsol and relaxed in r²SCAN, with rVV10 where that is named. The hybrids HSE06 and DD-RSH-CAM, in our DFT code, start mainly from those and from each other's, and r²SCAN's levels are set against HSE06's band edges, so the three aren't independent. Spin–orbit coupling is left out. Where an element has several sites, members may be on different ones. A value that isn't settled is left out, and the members' own records have further doubts. On 104 measured levels r²SCAN was 14% of the gap off on average, which passed our mark. It missed on 3d metals on a site and in Ge. On 105 measured levels HSE06 was 13% of the gap off on average, which passed our mark. It missed on 3d metals on a site, on interstitials and in Ge. On 98 measured levels DD-RSH-CAM was 16% of the gap off on average, which passed our mark. It missed on 3d metals on a site, on interstitials, in Ge, on single acceptors, on interstitial hydrogen and on 3d metals. The tests of the method as it's run here weren't blind: the calculation, and our rules for which values count, were refined after results on those cases had been seen, though nothing was fitted to them. In earlier blind tests against measurement, all three passed our mark on hydrogen and missed it on single donors, and r²SCAN passed it on 3d metals and missed it on single acceptors. A level in the gap is never negative, so the tally of signs says nothing here."], "members": [{"member": "As2Se3 (C2/m)", "note": "A spread carrier makes it less sure in HSE06 and DD-RSH-CAM.", "r²SCAN+rVV10": 0.24, "HSE06": 0.08, "DD-RSH-CAM": 0.06}, {"member": "As2Se3 (P2_1/c)", "note": "It is (0/−2) in HSE06 and DD-RSH-CAM.", "r²SCAN+rVV10": 1.02, "HSE06": 1.28, "DD-RSH-CAM": 1.35}], "agreement": {"margin": 0.05, "all methods": {"on_each_member's_sign": {"agree": 2, "disagree": 0}, "on_each_pair's_order": {"agree": 1, "disagree": 0}}, "HSE06 against r²SCAN+rVV10": {"on_each_member's_sign": {"agree": 2, "disagree": 0}, "on_each_pair's_order": {"agree": 1, "disagree": 0}, "mean_difference": 0.05, "mean_absolute_difference_as_percent_of_the_mean_size": 33.3, "mean_absolute_difference_in_changes_between_members_as_percent_of_their_mean_size": 53.8}, "DD-RSH-CAM against r²SCAN+rVV10": {"on_each_member's_sign": {"agree": 2, "disagree": 0}, "on_each_pair's_order": {"agree": 1, "disagree": 0}, "mean_difference": 0.075, "mean_absolute_difference_as_percent_of_the_mean_size": 40.5, "mean_absolute_difference_in_changes_between_members_as_percent_of_their_mean_size": 65.4}}}, {"quantity": "formation energy from the elements at 0 K, with the Fermi level in mid-gap, in eV", "methods_and_checks": ["The guest comes from its element at 0 K, and any atom that it replaces returns to its own, so no compound limits their chemical potentials. The Fermi level is in the middle of HSE06's gap, and each method has its own lowest charge there. The elements have r²SCAN's structures and magnetic orders in each method, but for weak moments and moves worth under 0.05 eV, and any change that r²SCAN found in a larger supercell is added in each. Unless it's noted otherwise, the r²SCAN and rev-vdW-DF2 values are VASP's, shifted by our DFT code's difference from it on single points in r²SCAN. The HSE06 value comes from the same code and supercells as its levels, with no dispersion forces. The rev-vdW-DF2 value comes from single points in VASP on r²SCAN's structures and spins, at each charge within 0.5 eV of the lowest in r²SCAN. HSE06's and rev-vdW-DF2's formation energies haven't been checked against measurements."], "members": [{"member": "As2Se3 (C2/m)", "r²SCAN+rVV10": 0.53, "HSE06": 0.32, "rev-vdW-DF2": 0.87}, {"member": "As2Se3 (P2_1/c)", "r²SCAN+rVV10": 1.26, "HSE06": 0.97, "rev-vdW-DF2": 1.28}], "agreement": {"margin": 0.1, "all methods": {"on_each_member's_sign": {"agree": 2, "disagree": 0}, "on_each_pair's_order": {"agree": 1, "disagree": 0}}, "HSE06 against r²SCAN+rVV10": {"on_each_member's_sign": {"agree": 2, "disagree": 0}, "on_each_pair's_order": {"agree": 1, "disagree": 0}, "mean_difference": -0.25, "mean_absolute_difference_as_percent_of_the_mean_size": 27.9, "mean_absolute_difference_in_changes_between_members_as_percent_of_their_mean_size": 11.0}, "rev-vdW-DF2 against r²SCAN+rVV10": {"on_each_member's_sign": {"agree": 2, "disagree": 0}, "on_each_pair's_order": {"agree": 1, "disagree": 0}, "mean_difference": 0.18, "mean_absolute_difference_as_percent_of_the_mean_size": 20.1, "mean_absolute_difference_in_changes_between_members_as_percent_of_their_mean_size": 43.8}}}]}